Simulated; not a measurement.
{"formula": "V4(P4O13)(PO4)(P2O7)", "space_group": "P-1", "property": "band gap and magnetic moments under pressure", "method": {"name": "r²SCAN+U (U = 1 eV on V), from cells of slightly less and more volume with the shape and atoms relaxed, at 0 K", "program": "dft", "known_error": "In our tests of r²SCAN on nine mostly stiff crystals without moments, the gap's dE/d ln V was on average 1.0 eV from the measured one and its dE/dP 7 meV per GPa, though a soft crystal's error per GPa can be many times that, and those tests say nothing of a magnet's slopes."}, "notes": ["The remaining notes are on the crystal's structure and ground state.", "In our tests on oxides, the gap in r²SCAN with a U missed measured ones by 0.5 eV on average, and was about as often too wide as too narrow.", "r²SCAN+U can choose the wrong magnetic order, or give one to a crystal that really has none."], "caution": "The crystal's structure or ground state is in some doubt; see the notes after the results.", "structure": {"cell": {"a": 10.077, "b": 10.265, "c": 10.692, "alpha": 109.04, "beta": 111.67, "gamma": 104.75}, "sites": [["V", "2i", 0, 0.3942, 0.2416], ["V", "2i", 0.0135, 0.1608, 0.3872], ["V", "2i", 0.4869, 0.3303, 0.9123], ["V", "2i", 0.4972, 0.1101, 0.4227], ["P", "2i", 0.2295, 0.6746, 0.6126], ["P", "2i", 0.2389, 0.4678, 0.7432], ["P", "2i", 0.2485, 0.1113, 0.9762], ["P", "2i", 0.2528, 0.0432, 0.5534], ["P", "2i", 0.2732, 0.2808, 0.2709], ["P", "2i", 0.3045, 0.5602, 0.2405], ["P", "2i", 0.3101, 0.8803, 0.0627], ["O", "2i", 0.1056, 0.0026, 0.827], ["O", "2i", 0.1145, 0.7107, 0.6686], ["O", "2i", 0.1254, 0.4857, 0.1735], ["O", "2i", 0.1309, 0.5086, 0.8029], ["O", "2i", 0.1324, 0.778, 0.9451], ["O", "2i", 0.138, 0.2853, 0.3033], ["O", "2i", 0.1344, 0.5552, 0.4454], ["O", "2i", 0.138, 0.9167, 0.5554], ["O", "2i", 0.1521, 0.3227, 0.5996], ["O", "2i", 0.1614, 0.0759, 0.4263], ["O", "2i", 0.1873, 0.1624, 0.0953], ["O", "2i", 0.3126, 0.6004, 0.7084], ["O", "2i", 0.3362, 0.9387, 0.2228], ["O", "2i", 0.3479, 0.1842, 0.7081], ["O", "2i", 0.3504, 0.0268, 0.0331], ["O", "2i", 0.3474, 0.5682, 0.1229], ["O", "2i", 0.3517, 0.2543, 0.9906], ["O", "2i", 0.361, 0.8138, 0.6523], ["O", "2i", 0.365, 0.4421, 0.2914], ["O", "2i", 0.3753, 0.998, 0.5129], ["O", "2i", 0.3819, 0.4794, 0.8725], ["O", "2i", 0.3813, 0.7086, 0.3814], ["O", "2i", 0.3863, 0.2398, 0.3651], ["O", "2i", 0.4109, 0.8046, 0.032]], "relaxed_in": "r²SCAN+U (U = 1 eV on V)", "starting_structure": "a calculated one from the Materials Project"}, "values": {"gap_slope_with_pressure_meV_per_GPa": -30.9, "gap_slope_with_log_volume_eV": 2.94, "least_direct_gap_slope_with_log_volume_eV": 2.97, "log_moment_slope_with_log_volume": 0.09, "hydrostatic_bulk_modulus_GPa": 95.3}, "ground_state": {"method": "r²SCAN+U", "program": "dft", "energy_above_hull_meV_per_atom": 8, "band_gap_eV": 0.29, "magnetic_order": "ferromagnetic", "kind_of_order_is_decided_in_this_method": false}, "notes_on_the_results": {"notes": ["With 1% less and more volume (steps of 0.01 in ln V), and the shape and atoms relaxed, in the same magnetic order, the pressure changes by +0.97 and −0.94 GPa, which is a bulk modulus of 95.3 GPa. Each 1% of volume changes a by 0.33%, b by 0.35% and c by 0.33%, and the angles too.", "The r²SCAN+U gap changes by −29 meV when squeezed and by +30 meV when stretched, so dE/d ln V is 2.94 eV and dE/dP is −30.9 meV per GPa.", "The least direct gap changes by −30 meV when squeezed and by +30 meV when stretched, so its dE/d ln V is 2.97 eV and its dE/dP is −31.2 meV per GPa.", "The integral of the spin density's size, which is 0.22 μB per atom, changes by −0.08% when squeezed and by +0.10% when stretched, so d ln m/d ln V is 0.09. The net moment doesn't change.", "The remaining notes are on the crystal's structure and ground state.", "The magnetic order is undecided, since the lowest states are too close to rank with confidence."]}, "run_times": {"this_property": ["r²SCAN+U relaxation in a fixed cell, 9 runs (70 atoms, 48 k-points, spin-polarised): from 4.9 min (4 steps) to 16 min (7 steps) on 16 vCPUs (Intel Xeon), summing to 94 min.", "r²SCAN+U single point with band energies, 3 runs (70 atoms, 48 k-points, bands at 127 k-points, spin-polarised): 4.9 to 7.5 min each on 16 vCPUs (Intel Xeon), summing to 18 min.", "Together these used 30 vCPU-hours."]}}